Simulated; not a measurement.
{"formula": "C12H30N2O7", "space_group": "R3", "property": "band gap", "method": {"name": "HSE06, without phonons or spin–orbit coupling, but for the values that name the coupling", "program": "dft", "known_error": "In our tests on crystals of molecules or rare-gas atoms, HSE06's gap was 2 to 4.6 eV narrower than our G₀W₀'s and 3.8 narrower than one measured band gap, though 0.3 above one edge of absorption."}, "notes": ["HSE06's band edges were sought on its k-mesh, at points where the ground state's bands lie at or near their edges, and where its own levels pointed to a narrower gap. So a place that symmetry doesn't fix is usually taken from those bands, and is only rough.", "Coordinates of k are in the reciprocal axes of the conventional cell."], "structure": {"cell": {"a": 11.722, "c": 9.448}, "sites": [["C", "9b", 0.0027, 0.1207, 0], ["C", "9b", 0.0532, 0.9136, 0.5681], ["C", "9b", 0.1365, 0.7024, 0.2133], ["C", "9b", 0.1752, 0.4318, 0.7634], ["H", "9b", 0.0237, 0.4776, 0.951], ["H", "9b", 0.0289, 0.7247, 0.5471], ["H", "9b", 0.052, 0.1978, 0.512], ["H", "9b", 0.074, 0.9347, 0.6805], ["H", "9b", 0.1046, 0.2017, 1.0009], ["H", "9b", 0.0854, 0.347, 0.7231], ["H", "9b", 0.1469, 0.0342, 0.8907], ["H", "9b", 0.1326, 0.0242, 0.2773], ["H", "9b", 0.1525, 0.747, 0.765], ["H", "9b", 0.1626, 0.749, 0.1087], ["O", "3a", 0, 0, 0.3682], ["O", "9b", 0.148, 0.4542, 0.904], ["O", "9b", 0.1771, 0.7963, 0.3238], ["N", "3a", 0, 0, 0.0454], ["N", "3a", 0, 0, 0.5156]], "relaxed_in": "r²SCAN+rVV10", "starting_structure": "a measured one from the Crystallography Open Database"}, "values": {"band_gap_eV": 6.59, "gap_type": "indirect", "valence_top_at": "zone-boundary point k = (0, 1, 0.5)", "conduction_bottom_at": "near k = (0, 0, 0.3)", "least_direct_gap_eV": 6.65, "least_direct_gap_at": "near k = (0.25, −0.08, 0.43)", "band_gap_with_spin_orbit_eV": 6.59}, "ground_state": {"method": "r²SCAN+rVV10", "program": "dft", "energy_above_hull_meV_per_atom": 198, "band_gap_eV": 5.46, "magnetic_order": "none"}, "notes_on_the_results": {"notes": ["Spin–orbit coupling doesn't change the gap in r²SCAN on this structure, and so is taken not to change HSE06's.", "The remaining notes are on the crystal's structure and ground state.", "Its volume ends 7% smaller than in the measured structure from which it began. The calculation leaves out thermal and zero-point expansion."]}, "run_times": {"this_property": ["HSE06 single point with band energies (51 atoms, 3×3×3 k-mesh, bands at 6 k-points): 35 s on 16 vCPUs (AMD EPYC).", "r²SCAN single point (51 atoms, 3×3×3 k-mesh): 8 s on 4 vCPUs (AMD EPYC).", "r²SCAN single point (51 atoms, 100 k-points): 11 s on 16 vCPUs (Intel Xeon).", "r²SCAN single point with band energies, 2 runs (51 atoms, 3×3×3 k-mesh): 7 s (bands at 33 k-points) and 10 s (bands at 25 k-points) on 16 vCPUs.", "r²SCAN+SOC single point with band energies (51 atoms, 3×3×3 k-mesh, with a search for the band edges over many further k-points): 51 s on 16 vCPUs (AMD EPYC).", "Together these used 31 vCPU-minutes.", "Of these, the runs added for a study of the band edges with spin–orbit coupling (methods run: r²SCAN, r²SCAN+SOC) used 22 vCPU-minutes.", "A calculation may also rest on runs that weren't added for it."]}}